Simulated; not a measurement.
{"formula": "PaS2Cl", "space_group": "Cmcm", "property": "Bader charges", "method": {"name": "r²SCAN+rVV10, with Bader's analysis of the density", "program": "our DFT code", "known_error": "In our tests on over 100 crystals, our DFT code's and VASP's mean charges of an element differed by 0.01 e in the median, and by about 0.3 e at most, in perchlorates, where our DFT code's match a calculation with all the electrons."}, "notes": ["A Bader charge is not an oxidation state: in a salt it's usually smaller, and in an alloy it also counts how the atoms share the space.", "Our own script averages the atoms' charges, and gives any maximum of the density on a bond between two like atoms of a non-metal or metalloid to those atoms.", "The values leave out spin–orbit coupling.", "The remaining notes are on the crystal's structure and ground state.", "Few compounds of Pa have been made, so a missing competing phase is likelier than usual."], "caution": "The crystal's structure or ground state is in some doubt; see the notes after the results.", "structure": {"cell": {"a": 3.852, "b": 11.745, "c": 8.1}, "sites": [["Pa", "4c", 0, 0.2517, 0.25], ["S", "8f", 0, 0.1484, 0.5636], ["Cl", "4c", 0, 0.5833, 0.25]], "relaxed_in": "r²SCAN+rVV10", "starting_structure": "a calculated one from the Alexandria database"}, "values": {"mean_charges_e": {"Pa": 2.39, "S": -0.89, "Cl": -0.61}, "mean_basin_volumes_Å3": {"Pa": 17.9, "S": 24.3, "Cl": 25.1}}, "ground_state": {"method": "r²SCAN+rVV10", "program": "our DFT code", "energy_above_hull_meV_per_atom": 8, "magnetic_order": "none"}, "notes_on_the_results": {"notes": ["The remaining notes are on the crystal's structure and ground state.", "In r²SCAN+rVV10, a gap as narrow as this crystal's is often half the real one, or less."]}, "run_times": {"this_property": ["Our DFT code, r²SCAN+rVV10 single point with Bader charges (8 atoms, 240 k-points): 46 s on 4 vCPUs (Intel Xeon)."]}}